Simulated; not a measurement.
{"formula": "Ba3Al3As5", "space_group": "R-3c", "property": "point defect", "of": {"defect": "Ba vacancy", "site": ["Ba", "12c", 0, 0, 0.1017]}, "method": {"name": "HSE06 supercell at one k-point, with the atoms held where r²SCAN+rVV10 left them after a search in PBEsol, and corrected for its size", "program": "VASP 6.6.1, with our DFT code for the band gap and the permittivities, and pydefect 0.10.1 for the correction"}, "notes": ["At a charge of 0 or above, the vacancy's holes can bond the anions around it in many ways. So further starting structures brought those anions together, or moved one towards the empty site. The most promising new structures, if any, were also relaxed in r²SCAN+rVV10, and count where it finds them clearly lower. A still lower one isn't ruled out.", "The remaining notes are on the crystal's structure and ground state.", "The gap in r²SCAN+rVV10 is typically 20 to 30% too narrow, by our tests."], "caution": "Some of these results are doubtful; see the notes after them.", "values": {"host_band_gap_eV": 1.95, "stable_charges": [0, -1, -2], "transition_levels": [{"charges": "0/-1", "above_valence_band_eV": null, "below_conduction_band_eV": null}, {"charges": "-1/-2", "above_valence_band_eV": null, "below_conduction_band_eV": null}]}, "structure": {"cell": {"a": 14.969, "c": 29.713}, "sites": [["Ba", "6a", 0, 0, 0.25], ["Ba", "12c", 0, 0, 0.1017], ["Ba", "36f", 0.0243, 0.472, 0.3272], ["Al", "18e", 0.271, 0, 0.25], ["Al", "36f", 0.0315, 0.4767, 0.0489], ["As", "18e", 0.6306, 0, 0.25], ["As", "36f", 0.0393, 0.2237, 0.9313], ["As", "36f", 0.0633, 0.1988, 0.3117]], "relaxed_in": "r²SCAN+rVV10", "starting_structure": "a measured one from the Crystallography Open Database"}, "ground_state": {"method": "r²SCAN+rVV10", "program": "our DFT code", "energy_above_hull_meV_per_atom": 0, "magnetic_order": "none"}, "notes_on_the_results": {"notes": ["Charges from +2 to −2 were calculated, in a supercell of 66 atoms whose images lie 13.1 Å apart. There, at one mean-value k-point, away from Γ, VASP relaxed 25 defect structures with PBEsol, and then, with r²SCAN+rVV10, the best at each charge that the defect held. A relaxation stops, often at its first step in the second functional, once it is predicted to gain under 4 meV more in the first or 8 meV in the second, and that gain is counted. One that runs out of steps may have up to 50 meV left. The size correction (after Kumagai and Oba) uses a static permittivity of 16.1. Of three sites it is on the one that is lowest at a charge of −2, by 0.01 and 0.75 eV in PBEsol. Its other charges were started only there, and on another site its levels may differ.", "VASP then ran HSE06 on three of the defect's structures and on the perfect cell, with the atoms held. Those are the states that were stable in r²SCAN or might become so, and the hybrid hasn't tested any other charge. The valence-band top is the perfect cell's highest level, moved by r²SCAN's step from its k-point to the true top, and the gap of 1.9 eV is HSE06's by our DFT code.", "A carrier is widely spread in the hybrid. In so small a cell its exchange with itself and the size correction then make its level too deep, so that isn't settled. In our tests such acceptors came out 0.15 to 0.35 eV deeper than measured.", "As the Fermi level rises through the gap, the defect's charge goes from 0 to −1, then −2. (0/−1) isn't settled, and came out 0.15 eV above the valence-band top and 1.80 eV below the conduction-band bottom. (−1/−2) isn't settled, and came out 0.40 eV above the valence-band top and 1.55 eV below the conduction-band bottom. No positive state was found to be stable in the gap.", "Counting from the valence-band top, the study from r²SCAN+rVV10's energies, in the same gap, has (0/−1) at 0.07 eV; (−1/−2) at 0.31 eV.", "At a charge of −2, its 6 nearest As (at first 3.25 to 3.68 Å away) move about 0.05 Å outwards. At a charge of −1, with one unpaired electron and 81% of the atoms' spin on eight As, its 6 nearest As (at first 3.25 to 3.68 Å away) move about 0.05 Å outwards. At a charge of 0, its 6 nearest As (at first 3.25 to 3.68 Å away) move about 0.1 Å outwards.", "At a charge of 0 and −1 a carrier has a wide orbital, which in so small a cell gains up to 0.07 eV too much by exchange with itself, so it may be bound that much less."], "on_the_method": {"known_error": "This sort of defect wasn't checked systematically, but donors' levels deeper than 0.1 eV were 0.3 eV from measured ones on average, and anion vacancies' 0.5 eV."}}, "run_times": {"this_property": ["Our DFT code, r²SCAN single point, 2 runs (66 atoms): 17 s (9 k-points) and 25 s (3×3×3 k-mesh) on 16 vCPUs (AMD EPYC).", "Our DFT code, r²SCAN single point with band energies, 3 runs (66 atoms): from 31 s (16 k-points, bands at 4 k-points) to 75 s (9 k-points, bands at 25 k-points) on 16 vCPUs (AMD EPYC), summing to 2.9 min.", "Our DFT code, HSE06 single point (66 atoms, 4 k-points): 9.6 min on 32 vCPUs (AMD EPYC).", "Our DFT code, r²SCAN DFPT Γ-point phonons, permittivity and Born charges with their ground state (66 atoms, 2×2×2 k-mesh, further k-points of its own for the field's response): 7.6 min on 16 vCPUs (AMD EPYC).", "pydefect, finite-size charge corrections, 22 runs: 2 to 5 s each on 4 vCPUs, summing to 79 s.", "Its runs, timed or not, include those on the perfect crystal, and the semilocal search for the defect's structures."]}}